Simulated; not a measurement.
{"material": "I4/mmm In(110) on Pm-3m HoMg(100)", "family": "joints between two conductors", "design": {"substrate": "HoMg", "film": "In", "fit": 1}, "method": "One abrupt interface between two stoichiometric slabs in vacuum, at 0 K, with the film strained to the substrate. Indices are on the axes of each space group's standard setting. Each crystal was relaxed beforehand in r²SCAN+rVV10 in VASP. The learned potential PET-MAD ranked its faces and endings, and with D3 chose the arrangement, and but for magnetic metals and some other magnets set the film's thinning and inner displacements and each slab's far face, which DFT holds as they are. r²SCAN+rVV10 in our DFT code (PAW, 480 eV, dipole correction) relaxed up to 6 Å on each side of the interface, and the same atoms of each slab alone, for up to three pairs of endings. The values are those of the pair with the highest work of separation less the cost of its two cuts, which is the potential's less what the bare slabs gain in DFT.", "check_against_measurements": {"summary": "The works were compared with published values for 30 pairs. The 6 pairs of solid elements, whose values rest on estimated surface energies, were 0.27 J/m² off (root mean square), but the 24 of a metal on a carbide, nitride or boride, mostly measured as liquid drops and then raised by 28% (the median by which the solid metals' calculated surface energies exceed their liquids' measured surface tensions), were 1.3 J/m² too high on average, and their differences hardly beat predicting none (1.15 against 1.26 J/m²). The work functions of 41 faces, nearly all of elements, were 0.31 eV off, and 0.11 eV too low on average. Works between other compounds, and the distance, are unchecked. About a fifth of the library was added after this comparison: most of its magnets, ordered alloys and semimetals, every crystal of over 24 atoms, and those with Pr, Nd or a noble gas.", "properties": {"work of separation": {"bar": "missed, with an error in a change of 1.18 J/m², against a bar of 0.45 and 1.44 for predicting no change", "least_change_taken_as_resolved": "1.45 J/m²"}, "contact potential": {"bar": "missed, with an error in a change of 0.41 eV, against a bar of 0.30 and 0.82 for predicting no change", "least_change_taken_as_resolved": "0.45 eV"}}}, "warnings": ["The 4f electrons of Ho are held in the core, as for a trivalent atom, by pslibrary's PAW files with an added f projector that was set by agreement with VASP.", "Nothing tests how far the two crystals would react in time, or whether this interface could be grown. Other faces, endings or oxygen contents can give very different values."], "caution": "Some of these results are doubtful; see the notes after them.", "substrate": {"formula": "HoMg", "space_group": "Pm-3m", "face": "(100)", "cells_in_the_ending": 1, "outer_planes_before_relaxing": "Ho, Mg at 1.9 Å", "on_the_relaxed_bare_face": "each element's outermost atom lies at a depth of 0.0 Å for Ho and 1.8 Å for Mg", "bare_work_function_eV": 3.03}, "film": {"formula": "In", "space_group": "I4/mmm", "face": "(110)", "cells_in_the_ending": 1, "outer_planes_before_relaxing": "In, In at 2.3 Å", "note": "The lattice lengths are the unstrained crystal's, and the bare levels the strained film's.", "bare_work_function_eV": 4.08}, "fit": "5 cells of In(110) on 4 of HoMg(100), with [1-13] along [010], in 56.7 Å² and 57 atoms; the film is strained by +1.8% and +0.9% in the plane and −2.3% along its normal", "values": {"work_of_separation_J_per_m2": 2.35, "shortest_distance_across_A": 3.04, "contact_potential_eV": 1.05}, "standard_errors": {}, "definitions": {"work_of_separation_J_per_m2": "The energy to part the interface into two relaxed slabs, with the film still strained.", "shortest_distance_across_A": "The shortest distance between an atom of the substrate and one of the film.", "contact_potential_eV": "The film's work function less the substrate's, on the bare faces that join."}, "search": ["the learned potential PET-MAD, with D3's dispersion, relaxed 32 placings of 2 pairs of endings, and has a work of separation of 2.45 J/m² for this one", "HoMg ends, before relaxing and in one cell of its face, in Ho, Mg at 1.9 Å", "the potential has no spin, and was given Y in place of Ho"], "other_endings": ["in the same DFT with HoMg ending in Mg, Ho at 1.9 Å, which ranks 0.83 J/m² behind: contact potential +0.50 eV and work of separation 1.51 J/m², with a bare work function of 3.58 eV for HoMg and In–Mg nearest across (its joined cell's furthest atom, of In, moved 2.37 Å; less sure, for a rearranged joined cell and a slab that may have changed form)"], "bonding": "shortest distance across 3.04 Å (In–Ho, the film's atom first); contacts within 1.17 times their covalent radii and 0.7 Å of both atoms' shortest: In–Ho 30.0 per nm² at 3.04–3.55 Å", "structure": {"cell_A": [[7.527, 0.0, 0.0], [0.0, 7.527, 0.0], [0.0, 0.0, 38.4]], "symbols": "Mg Ho Mg Ho Mg Ho Mg Ho Mg Ho Mg Ho Mg Ho Mg Ho Mg Ho Mg Ho Mg Ho Mg Ho Mg Ho Mg Ho Mg Ho Mg Ho In In In In In In In In In In In In In In In In In In In In In In In In In", "substrate_atoms": 32, "positions_from_the_learned_potential_A": [[1.88, 1.88, 6.76], [7.53, 7.53, 8.73], [1.88, 1.88, 10.66], [0.0, 0.0, 12.55], [1.88, 1.88, 14.43], [0.03, 7.53, 16.44], [2.11, 1.7, 18.42], [7.51, 7.48, 20.21], [1.88, 5.65, 6.76], [7.53, 3.76, 8.73], [1.88, 5.64, 10.66], [0.0, 3.76, 12.55], [1.88, 5.65, 14.43], [0.0, 3.76, 16.38], [2.12, 5.82, 18.39], [7.48, 3.78, 19.69], [5.65, 1.88, 6.76], [3.76, 7.53, 8.73], [5.65, 1.88, 10.66], [3.76, 0.0, 12.55], [5.65, 1.88, 14.43], [3.74, 0.0, 16.22], [5.45, 1.66, 18.31], [3.88, 7.49, 21.04], [5.65, 5.65, 6.76], [3.76, 3.76, 8.73], [5.65, 5.64, 10.66], [3.76, 3.76, 12.55], [5.65, 5.65, 14.43], [3.76, 3.76, 16.43], [5.44, 5.86, 18.29], [3.9, 3.77, 20.3], [2.02, 1.18, 31.64], [1.27, 6.45, 29.34], [2.02, 1.19, 27.06], [0.72, 6.03, 24.56], [1.64, 2.15, 21.66], [3.53, 5.7, 31.64], [2.78, 3.44, 29.34], [3.53, 5.7, 27.06], [3.51, 2.26, 23.95], [3.57, 5.21, 23.99], [6.54, 7.21, 31.64], [5.79, 4.94, 29.34], [6.54, 7.21, 27.06], [6.3, 3.71, 24.61], [6.1, 5.33, 22.06], [0.52, 4.19, 31.64], [7.29, 1.93, 29.34], [0.52, 4.2, 27.06], [0.64, 1.42, 24.4], [1.64, 5.29, 21.76], [5.04, 2.69, 31.64], [4.28, 0.43, 29.34], [5.03, 2.69, 27.06], [5.36, 0.01, 24.21], [6.08, 2.14, 21.96]], "relaxed_positions_A": [[1.88, 1.88, 6.76], [7.53, 7.53, 8.73], [1.88, 1.88, 10.66], [0.0, 0.0, 12.55], [1.88, 1.88, 14.43], [0.01, 7.52, 16.35], [2.03, 1.7, 18.28], [7.52, 7.46, 20.18], [1.88, 5.65, 6.76], [7.53, 3.76, 8.73], [1.88, 5.64, 10.66], [0.0, 3.76, 12.55], [1.88, 5.65, 14.43], [0.02, 3.76, 16.32], [2.06, 5.82, 18.23], [7.55, 3.81, 19.66], [5.65, 1.88, 6.76], [3.76, 7.53, 8.73], [5.65, 1.88, 10.66], [3.76, 0.0, 12.55], [5.65, 1.88, 14.43], [3.77, 0.01, 16.21], [5.53, 1.71, 18.27], [3.81, 7.49, 20.67], [5.65, 5.65, 6.76], [3.76, 3.76, 8.73], [5.65, 5.64, 10.66], [3.76, 3.76, 12.55], [5.65, 5.65, 14.43], [3.76, 3.75, 16.35], [5.49, 5.8, 18.22], [3.78, 3.76, 20.09], [1.92, 1.42, 32.01], [1.17, 6.69, 29.71], [1.92, 1.42, 27.43], [0.53, 5.97, 24.66], [1.63, 2.13, 21.67], [3.42, 5.94, 32.01], [2.67, 3.67, 29.71], [3.42, 5.94, 27.43], [3.52, 2.18, 23.99], [3.55, 5.39, 24.31], [6.43, 7.44, 32.01], [5.68, 5.18, 29.71], [6.43, 7.45, 27.43], [6.16, 3.6, 24.76], [5.96, 5.27, 21.83], [0.41, 4.43, 32.01], [7.19, 2.17, 29.71], [0.41, 4.43, 27.43], [0.64, 1.44, 24.63], [1.68, 5.3, 21.82], [4.93, 2.93, 32.01], [4.18, 0.66, 29.71], [4.93, 2.93, 27.43], [5.54, 0.05, 23.78], [5.97, 2.17, 21.66]], "largest_force_eV_per_A": 0.046}, "notes_on_the_results": {"known_limit": "Where our DFT code holds a lanthanide's 4f shell in the core, it uses pslibrary's PAW files with an added f projector. That projector was set by agreement with VASP, so a repeat in VASP isn't wholly independent. ", "warnings": ["The joined cell has rearranged, moving an atom of In in In by 2.5 Å, and another search could end elsewhere.", "The crystals have begun to react or mix, and the values include that. These atoms have lost at least half of their shortest bonds to their own crystal, and are bonded to the other: 1 In of In (from In to Ho).", "The calculated cell of In differs in shape from its measured one by over 5%, so the fit and the strains may not be the real crystal's.", "In the joined cell, through much of the slab of In, some distances between neighbours have changed by about 0.5 Å beyond any strain, so it may no longer have the structure that is named."]}, "run_times": ["structure search with the learned potential PET-MAD and D3 (57 atoms): 134 s on 16 vCPUs (AMD EPYC).", "r²SCAN+rVV10 relaxation of a slab in our DFT code, 5 runs (25 to 57 atoms): 25 to 198 s each on 16 vCPUs (AMD EPYC).", "r²SCAN+rVV10 single point of a slab in our DFT code, 5 runs (25 to 57 atoms): 22 to 102 s each on 16 vCPUs (AMD EPYC, Intel Xeon)."]}